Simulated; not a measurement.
{"formula": "Tb2Co(SO4)2(TeO3)2", "space_group": "P-1", "property": "band gap", "method": {"name": "HSE06, without phonons or spin–orbit coupling, but for the values that name the coupling", "program": "our DFT code", "known_error": "In our tests on 44 magnetic insulators of 3d metals, HSE06 missed the measured gap, mostly an edge of absorption, by 0.7 eV on average, and was usually too wide."}, "notes": ["The least direct gap is taken within one spin.", "Real 4f levels can lie within the gap, and absorb light below it.", "Excitations within a partly filled d shell can absorb light far below this gap.", "That is with the moments along c, and is only an estimate, since a magnet's band edges may be other states in the two methods.", "Coordinates of k are in the reciprocal axes of the conventional cell.", "The remaining notes are on the crystal's structure and ground state.", "Tb is calculated as trivalent, with its 4f electrons held in the core, so their moment and levels are left out. Its PAW file is pslibrary's, regenerated with an added f projector that was set by agreement with VASP.", "VASP's runs for spin–orbit coupling didn't start from the ground state's filling of the orbitals, and with a U they may have ended in others.", "The ground state's values with spin–orbit coupling are our DFT code's without it, plus the changes that VASP finds in r²SCAN+U, since our DFT code can't add it with our PAW files that hold 4f electrons in the core.", "r²SCAN+U can choose the wrong magnetic order, or give one to a crystal that really has none."], "caution": "The crystal's structure or ground state is in some doubt; see the notes after the results.", "values": {"band_gap_eV": 4.73, "gap_type": "indirect", "valence_top_at": "zone-boundary point k = (0.5, 0, 0.5)", "conduction_bottom_at": "Γ", "least_direct_gap_eV": 4.8, "least_direct_gap_at": "zone-boundary point k = (0, 0, 0.5)", "band_gap_with_spin_orbit_eV": 4.72, "sizes_of_the_largest_moments_within_atomic_spheres_μB": {"Co": 2.63}}, "structure": {"cell": {"a": 5.269, "b": 7.822, "c": 8.103, "alpha": 64.55, "beta": 72.84, "gamma": 85.87}, "sites": [["Tb", "2i", 0.0797, 0.251, 0.5181], ["Co", "1a", 0, 0, 0], ["Te", "2i", 0.4846, 0.727, 0.161], ["S", "2i", 0.2336, 0.7542, 0.7496], ["O", "2i", 0.0962, 0.593, 0.7558], ["O", "2i", 0.1288, 0.7745, 0.9292], ["O", "2i", 0.1785, 0.924, 0.5868], ["O", "2i", 0.2511, 0.5608, 0.3955], ["O", "2i", 0.2524, 0.9222, 0.1687], ["O", "2i", 0.2764, 0.1938, 0.7498], ["O", "2i", 0.4784, 0.2694, 0.2858]], "relaxed_in": "r²SCAN+U (U = 2.3 eV on Co)", "starting_structure": "a calculated one from the Materials Project"}, "ground_state": {"method": "r²SCAN+U", "program": "our DFT code", "energy_above_hull_meV_per_atom": 0, "band_gap_eV": 3.66, "band_gap_with_spin_orbit_eV": 3.65, "magnetic_order_without_4f_moments": "ferromagnetic", "kind_of_order_is_decided_in_this_method": false}, "notes_on_the_results": {"notes": ["Both edges belong to the minority spin.", "The gap with spin–orbit coupling is HSE06's, less the 0.01 eV that the coupling takes from the gap in VASP's r²SCAN+U on this structure.", "The remaining notes are on the crystal's structure and ground state.", "Tb's filled 4f level can really lie above the anions' bands, and narrow the gap greatly. Tb₂O₃'s measured optical gap is 3.8 eV (quoted by Gillen et al., arXiv:1208.0503), while in our test HSE06 gave 5.1 with Tb's 4f shell frozen.", "The magnetic order is undecided, since the lowest states are too close to rank with confidence.", "The gap depends on the order: in r²SCAN+U and on the same k-points, another state, with opposed spins and no net moment, has a gap that is 0.06 eV wider."]}, "run_times": {"this_property": ["Our DFT code, HSE06 single point with band energies (21 atoms, 24 k-points, bands at 6 k-points, spin-polarised): 10 min on 16 vCPUs (AMD EPYC)."]}}